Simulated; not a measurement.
{"material": "PtBi", "space_group": "P6_3/mmc (194)", "method": "Plane-wave PAW DFT in our DFT code, on a perfect, fully ordered crystal, which may really be disordered, or stable only at another pressure or temperature. The main method, r²SCAN, relaxed it at 0 K within its space group, and searched its primitive cell for a lower electronic or magnetic state. Its Fermi surface is in r²SCAN, PBEsol, LAK (the meta-GGA of Lebeda, Aschebrock and Kümmel), HSE06 and r²SCAN with spin–orbit coupling, all from that structure and any moments, with no further search. Spin–orbit coupling is left out unless it's named. The interpolated bands were cut into sheets at a row of energies, for a thermal mean at 295 K, and Chambers's formula was summed over the electrons' semiclassical orbits on them, without magnetic breakdown. Except in any section on phonons, the scattering isn't calculated. Every state is assumed to have either the same mean free path λ or the same relaxation time, whose size then cancels from the weak-field Hall coefficient.", "definitions": "The Hall tensor R is that of E = (R B) × J, and is negative for electrons. Its mean is a third of its trace. The Hall density is 1/|eR|, from that mean, and counts the carriers only for a single round pocket. ρλ is the resistivity times an equal path, and its mean is that of the mean conductivity. The Hall mobility is the size of the mean R over the mean resistivity, so in an anisotropic metal it mixes directions. It's left out where the anisotropy is extreme, or puts it above the mobility for every choice of axes. The ballistic conductance is per area of the named plane. x lies along a, y in the plane of a and b, and z at right angles to both.", "tests": "Our tests, as shares of a Hall tensor's largest component (or of 0.5e-10 m³/C, if that is more), for assumed scattering: in the main method, finer meshes and sheets moved about 4,000 metals' tensors at 0 K by a median 0.3%, about one in 100 by over 10%, and the worst by 56%. Our own sum over the triangles stands in for the orbits where the usual sheets failed, where ρλ differs over tenfold between directions, or where the tensors at 0 and 295 K lie very far apart. In PBEsol, VASP with BoltzTraP2 repeated 131 cells of up to 8 atoms within a median 2.5% for equal paths and 5% for equal times, though a tenth were over about 20% off, and the worst 73%. The finer settings moved the mean transverse magnetoresistance at 100 T nm by a median 0.3% of itself and up to 20%, where it's over 0.001%. HSE06's k-mesh is twice as coarse as the others', and neither it nor the phonons' meshes were tested.", "lab_check": "Our Hall coefficients missed their lab check, which was fixed beforehand for equal paths. In 15 nonmagnetic compounds at room temperature, two of them silicides and none an aluminide, the main method's differed from the measured ones by a median 59%, with one sign wrong, and 5 of 14 elements' signs were wrong too. For equal times the compounds' differed by 57%, with no sign wrong. With the phonons' own scattering they differed by 39%, with no sign wrong, in the 14 that gave a value. Most of the measurements are of films or were read off figures, and three doubtful ones were left out. Other studies of three of our worst misses, which we looked for only afterwards, differ from those used by up to tenfold and lie nearer to ours, so these figures may overstate our errors up to twofold.", "series": ["The Bi–Pt system: Hall coefficients", "Crystals in P6_3/mmc with 2 Bi and 2 X in the primitive cell: Hall coefficients", "Crystals in P6_3/mmc with 2 Pt and 2 X in the primitive cell: Hall coefficients"], "doubts": ["Some of these results are doubtful; see the notes after them."], "with_the_phonons'_scattering": {"method": "The linearised Boltzmann equation was solved at 295 K, at each functional's own 0 K lattice and without spin–orbit coupling, with harmonic phonons and their couplings from density-functional perturbation theory. It leaves out thermal expansion, anharmonicity, defects and all other scattering. The mean free path is ρλ over the resistivity, averaged over three axes.", "by_method": {"r²SCAN": {"Hall_coefficient_1e-10_m3_C": {"field along a": -1.08, "field along c": -1.02, "mean": -1.06}, "resistivity_uohm_cm": {"along a": 10.2, "along c": 15.0, "mean": 11.4}, "mean_free_path_nm": 8.65, "Hall_mobility_cm2_V_s": 9.3, "cell_lengths_A": [4.379, 4.379, 5.544]}, "PBEsol": {"Hall_coefficient_1e-10_m3_C": {"field along a": -0.935, "field along c": -0.812, "mean": -0.894}, "resistivity_uohm_cm": {"along a": 9.59, "along c": 14.4, "mean": 10.8}, "mean_free_path_nm": 8.99, "Hall_mobility_cm2_V_s": 8.3, "cell_lengths_A": [4.361, 4.361, 5.492]}, "RPBE": {"Hall_coefficient_1e-10_m3_C": {"field along a": -1.08, "field along c": -0.918, "mean": -1.03}, "resistivity_uohm_cm": {"along a": 11.1, "along c": 16.5, "mean": 12.5}, "mean_free_path_nm": 8.11, "Hall_mobility_cm2_V_s": 8.3, "cell_lengths_A": [4.461, 4.461, 5.615]}}, "the_resistivity's_lab_check": "This method missed its lab check. At room temperature the main method differed from the measured phonon-limited resistivities of 10 compounds by a factor of 1.6 on average (7 too low). Studies of one compound can differ by 70%. It differed from 16 less certain values, most of which include defects' resistance, by a factor of 1.9 on average (15 too low)."}, "Hall_coefficient_at_295_K_for_assumed_scattering_1e-10_m3_C": {"r²SCAN": {"equal_mean_free_paths": {"field along a": -1.24, "field along c": -1.4, "mean": -1.29}, "equal_relaxation_times": {"field along a": -0.846, "field along c": -1.01, "mean": -0.899}}, "PBEsol": {"equal_mean_free_paths": {"field along a": -1.21, "field along c": -1.39, "mean": -1.27}, "equal_relaxation_times": {"field along a": -0.785, "field along c": -0.822, "mean": -0.797}}, "LAK": {"equal_mean_free_paths": {"field along a": -1.25, "field along c": -1.45, "mean": -1.32}, "equal_relaxation_times": {"field along a": -0.898, "field along c": -1.14, "mean": -0.979}}, "HSE06": {"equal_mean_free_paths": {"field along a": -1.22, "field along c": -1.39, "mean": -1.28}, "equal_relaxation_times": {"field along a": -0.823, "field along c": -1.03, "mean": -0.892}}, "r²SCAN with spin–orbit coupling": {"equal_mean_free_paths": {"field along a": -1.03, "field along c": -1.99, "mean": -1.35}, "equal_relaxation_times": {"field along a": -0.752, "field along c": -1.5, "mean": -1.0}}}, "its_mean_for_equal_paths": {"sign": "All 5 methods with a value have it negative, though they share that assumption.", "range_across_methods_1e-10_m3_C": 0.08, "as_percent_of_their_mean_size": 6.1}, "from_that_mean": {"r²SCAN": {"sign": "as of electrons", "Hall_density_1e22_per_cm3": 4.83, "Hall_density_per_atom": 1.11, "Hall_mobility_for_each_nm_of_path_cm2_V_s": 1.3}, "PBEsol": {"sign": "as of electrons", "Hall_density_1e22_per_cm3": 4.92, "Hall_density_per_atom": 1.13, "Hall_mobility_for_each_nm_of_path_cm2_V_s": 1.29}, "LAK": {"sign": "as of electrons", "Hall_density_1e22_per_cm3": 4.74, "Hall_density_per_atom": 1.09, "Hall_mobility_for_each_nm_of_path_cm2_V_s": 1.32}, "HSE06": {"sign": "as of electrons", "Hall_density_1e22_per_cm3": 4.89, "Hall_density_per_atom": 1.13, "Hall_mobility_for_each_nm_of_path_cm2_V_s": 1.29}, "r²SCAN with spin–orbit coupling": {"sign": "as of electrons", "Hall_density_1e22_per_cm3": 4.62, "Hall_density_per_atom": 1.06, "Hall_mobility_for_each_nm_of_path_cm2_V_s": 1.24}}, "by_band_in_r²SCAN_for_equal_paths": {"about": "The bands near the Fermi level, upwards in energy, but for those with next to no part. Two that a screw axis sticks together on a face of the zone count as one.", "bands": [{"percent_of_the_conductivity": 8.8, "part_of_the_mean_Hall_coefficient_1e-10_m3_C": 0.788}, {"percent_of_the_conductivity": 91.2, "part_of_the_mean_Hall_coefficient_1e-10_m3_C": -2.08}]}, "magnetoresistance": {"about": "The rise of the resistivity in a field, in % and to no finer than 0.001, for equal paths. It depends only on the field times the path. A mean is over fields and currents along x, y and z. These values have no lab check.", "transverse_mean": {"r²SCAN": {"100 T nm": 1.2, "1000 T nm": 28.0}, "PBEsol": {"100 T nm": 1.2, "1000 T nm": 27.0}, "LAK": {"100 T nm": 1.2, "1000 T nm": 28.0}, "HSE06": {"100 T nm": 1.2, "1000 T nm": 28.0}, "r²SCAN with spin–orbit coupling": {"100 T nm": 0.9, "1000 T nm": 32.0}}, "longitudinal_mean": {"r²SCAN": {"100 T nm": 0.58, "1000 T nm": 13.0}, "PBEsol": {"100 T nm": 0.55, "1000 T nm": 12.0}, "LAK": {"100 T nm": 0.59, "1000 T nm": 13.0}, "HSE06": {"100 T nm": 0.59, "1000 T nm": 13.0}, "r²SCAN with spin–orbit coupling": {"100 T nm": 0.35, "1000 T nm": 11.0}}, "in_r²SCAN_at_100_T_nm": {"field along x": {"current along x": 0.56, "current along y": 1.1, "current along z": 1.5}, "field along y": {"current along x": 1.1, "current along y": 0.59, "current along z": 1.5}, "field along z": {"current along x": 1.0, "current along y": 1.0, "current along z": 0.59}}}, "Fermi_surface": {"r²SCAN": {"rho_lambda_1e-16_ohm_m2": {"along a": 9.01, "along c": 12.4, "mean": 9.92}, "mean_speed_1e5_m_s": 10.5, "ballistic_conductance_1e15_S_m2": {"(0001)": 0.692, "(10-10)": 0.8, "(11-20)": 0.814, "(10-11)": 0.761}}, "PBEsol": {"rho_lambda_1e-16_ohm_m2": {"along a": 8.94, "along c": 12.4, "mean": 9.86}, "mean_speed_1e5_m_s": 9.97, "ballistic_conductance_1e15_S_m2": {"(0001)": 0.695, "(10-10)": 0.805, "(11-20)": 0.82, "(10-11)": 0.765}}, "LAK": {"rho_lambda_1e-16_ohm_m2": {"along a": 9.14, "along c": 12.3, "mean": 10.0}, "mean_speed_1e5_m_s": 10.7, "ballistic_conductance_1e15_S_m2": {"(0001)": 0.694, "(10-10)": 0.791, "(11-20)": 0.805, "(10-11)": 0.754}}, "HSE06": {"rho_lambda_1e-16_ohm_m2": {"along a": 8.88, "along c": 12.8, "mean": 9.88}, "mean_speed_1e5_m_s": 11.8, "ballistic_conductance_1e15_S_m2": {"(0001)": 0.68, "(10-10)": 0.809, "(11-20)": 0.822, "(10-11)": 0.765}}, "r²SCAN with spin–orbit coupling": {"rho_lambda_1e-16_ohm_m2": {"along a": 9.86, "along c": 13.7, "mean": 10.9}, "mean_speed_1e5_m_s": 9.15, "ballistic_conductance_1e15_S_m2": {"(0001)": 0.622, "(10-10)": 0.723, "(11-20)": 0.742, "(10-11)": 0.693}}}, "at_0_K": {"Hall_coefficient_1e-10_m3_C": {"r²SCAN": {"equal_mean_free_paths": {"field along a": -1.25, "field along c": -1.4, "mean": -1.3}, "equal_relaxation_times": {"field along a": -0.878, "field along c": -0.96, "mean": -0.905}}}, "largest_change_of_a_component_with_finer_meshes_and_sheets_in_r²SCAN": {"equal_mean_free_paths": {"1e-10_m3_C": 0.003, "percent_of_the_largest_component": 0.2}, "equal_relaxation_times": {"1e-10_m3_C": 0.007, "percent_of_the_largest_component": 0.8}}}, "second_code": {"method": "VASP 6.6.1's PBEsol bands on the same structure, interpolated by BoltzTraP2 and summed at 295 K by our own code. That interpolation converges slowly where bands cross, so its values on a coarser mesh are given too.", "Hall_coefficient_1e-10_m3_C_from_3689_distinct_k_points": {"equal_mean_free_paths": {"field along a": -1.24, "field along c": -1.39, "mean": -1.29}, "equal_relaxation_times": {"field along a": -0.837, "field along c": -0.878, "mean": -0.851}}, "Hall_coefficient_1e-10_m3_C_from_1651_distinct_k_points": {"equal_mean_free_paths": {"field along a": -1.14, "field along c": -1.43, "mean": -1.24}, "equal_relaxation_times": {"field along a": -0.745, "field along c": -1.0, "mean": -0.832}}, "largest_difference_from_dft's_PBEsol_as_percent_of_its_largest_component": {"equal_mean_free_paths": 2.0, "equal_relaxation_times": 6.7}}, "copper_calculated_likewise": {"Hall_coefficient_at_295_K_1e-10_m3_C": {"with_the_phonons'_scattering": {"r²SCAN": -0.399, "PBEsol": -0.389, "RPBE": -0.477}, "equal_mean_free_paths": {"r²SCAN": -0.357, "PBEsol": -0.358, "LAK": -0.35, "HSE06": -0.375}, "equal_relaxation_times": {"r²SCAN": -0.452, "PBEsol": -0.453, "LAK": -0.444, "HSE06": -0.472}}, "transverse_magnetoresistance_at_100_T_nm_percent": {"r²SCAN": 0.027, "PBEsol": 0.027, "LAK": 0.027, "HSE06": 0.028}}, "structure_in_r²SCAN": {"conventional_cell": {"lengths_A": [4.3787, 4.3787, 5.5443], "angles_deg": [90.0, 90.0, 120.0]}, "primitive_vectors_A": [[4.3787, 0.0, 0.0], [-2.1893, 3.7921, 0.0], [0.0, 0.0, 5.5443]], "fractional_sites": [["Pt", 0.0, 0.0, 0.0], ["Pt", 0.0, 0.0, 0.5], ["Bi", 0.3333, 0.6667, 0.25], ["Bi", 0.6667, 0.3333, 0.75]]}, "notes_on_the_results": {"doubts": ["In HSE06 the program warned of a possible lower state, with a gap or unpaired spins, though true metals can get that warning too. None was searched for."]}, "run_times": ["r²SCAN relaxation of the crystal, with a search for lower electronic states, in our DFT code (4 atoms): 46 s on 32 vCPUs (AMD EPYC).", "r²SCAN Fermi sheets at 295 K, with their orbits in a magnetic field, in our DFT code (4 atoms): 218 s on 16 vCPUs (AMD EPYC 9R45).", "r²SCAN Fermi sheets at 0 K, with their orbits in a magnetic field, in our DFT code, 2 runs (4 atoms): 27 to 42 s each on 16 vCPUs (AMD EPYC, AMD EPYC 9755).", "PBEsol Fermi sheets at 295 K, with their orbits in a magnetic field, in our DFT code (4 atoms): 221 s on 16 vCPUs (Intel Xeon).", "LAK Fermi sheets at 295 K, with their orbits in a magnetic field, in our DFT code (4 atoms): 296 s on 16 vCPUs (Intel Xeon).", "HSE06 Fermi sheets at 295 K, with their orbits in a magnetic field, in our DFT code (4 atoms): 380 s on 16 vCPUs (Intel Xeon).", "r²SCAN with spin–orbit coupling Fermi sheets at 295 K, with their orbits in a magnetic field, in our DFT code (4 atoms): 113 s on 16 vCPUs (AMD EPYC).", "r²SCAN phonons and their Hall coefficient, in our DFT code (4 atoms): 1,007 s on 32 vCPUs (AMD EPYC).", "PBEsol relaxation of the crystal, with a search for lower electronic states, in our DFT code (4 atoms): 34 s on 32 vCPUs (AMD EPYC 9755).", "PBEsol phonons and their Hall coefficient, in our DFT code (4 atoms): 1,000 s on 32 vCPUs (AMD EPYC).", "RPBE relaxation of the crystal, with a search for lower electronic states, in our DFT code (4 atoms): 31 s on 32 vCPUs (Intel Xeon).", "RPBE phonons and their Hall coefficient, in our DFT code (4 atoms): 290 s on 32 vCPUs (AMD EPYC)."]}